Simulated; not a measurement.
{"step": "SiCl3F* → SiCl2F* + Cl*", "face": "MnP-type RhSi(011)", "about": "Part of a network of reactions for the thermal atomic layer deposition of RhSi on itself. The slab was cut from the crystal at rev-vdW-DF2's lattice (a = 5.570, b = 3.107, c = 6.393 Å), and is 7.0 Å thick, with its lowest 50% of atoms held and Si outermost. In rev-vdW-DF2 it had the lowest surface energy of 38 endings of 9 low-index faces that aren't polar, each in its smallest cell, at chemical potentials midway between those of the film's equilibria with its two neighbouring solids. In rev-vdW-DF2's tests of this slab with Cl, CO and an adatom, a finer k-mesh than the energies' moved an energy of adsorption by up to 0.02 eV (1.2%), and more held layers by 0.05 eV (3.8%), where the percentages are of those energies' mean size. The film is taken to be this form of the crystal, though it may grow in another, or be amorphous.", "method": "Plane-wave PAW DFT in our DFT code. rev-vdW-DF2 made the structures and vibrations, from starts that learned potentials proposed, and r²SCAN+rVV10, optB88-vdW and RPBE are single points on those structures. optB88-vdW is close kin to rev-vdW-DF2, so their agreement shows little, and RPBE has no dispersion, so it binds large fragments too weakly. A star marks what is adsorbed. Each fragment is alone in its cell on a clean face, where a film that grows is crowded and rough. Energies are electronic, with no zero-point energy unless they say so. The slab is Rh48Si48, with its lowest 48 atoms held, in a cell of 1.58 nm² by 25 Å, with a dipole correction. Its k-mesh is 2×2 shifted for structures and 2×2 shifted for energies, which are extrapolated from a Gaussian smearing of 0.2 eV. Each energy had a search for lower electronic states. rev-vdW-DF2's also tested for a magnet, and the other methods have spin only where it found one. Wavenumbers are with the slab held still, so by the reduced mass the stretch of a bond to one of its atoms is too low, by up to about half where that atom is much the lighter. Reactants and products are each at their lowest found, and apart, from runs that aren't among those timed here. For a metal complex that any cycle doses, a whole silane, H2, O2, O3 and N2O, that is only among the forms in which it lands from the gas. Free molecules and solids were relaxed in rev-vdW-DF2 too, in cells and meshes of their own, and each method has one cutoff for them and the slab. Atoms count as bonded within 1.22 times the sum of their covalent radii plus 0.1 Å, and hollows of different stacking aren't told apart.", "search": "The learned potential PET-MAD began 18 scans and 40 guesses with the bonds half made, and refined the lowest, which it also tried at 24 other places. Another learned potential climbed from 32 copies of the lowest tops. DFT tried 4 of the lowest paths, and a lower one may exist. Moves between sites and conformers are taken to be faster than the step. One calculator jumped between all these structures, which is the likely cause of any warning on its trajectory's energy.", "known_errors": ["Against 15 barriers of small molecules on Ru, Rh, Ir and NiAl, derived from measurements (three are those of functionals that match molecular beams, one of them RPBE), the mean absolute error was 0.41 eV (46% of the mean size) in rev-vdW-DF2, 0.50 (55%) in r²SCAN+rVV10, 0.35 (39%) in optB88-vdW and 0.16 (18%) in RPBE. On average rev-vdW-DF2 put the 7 from the gas 0.56 eV (77%) too low, the 5 splittings on the surface 0.29 eV (31%) too low and the 3 recombinations 0.28 eV (22%) too high. In rev-vdW-DF2, 29 differences between them of over 0.2 eV (0.87 on average) were 58% off, and 86% had the right sign. So rev-vdW-DF2 missed our pass mark (0.2 eV and 25%, with differences under 50% off and 85% right in sign). RPBE met it. Trends between faces are barely tested. No measured case had a halogen, a precursor or a large ligand, or was on Mo or a silicide.", "A random 162 steps were searched again on PET-MAD alone, about three times as hard and from another seed. In rev-vdW-DF2 its top was over 0.1 eV lower (about 14% of a typical barrier) in 24, and that much higher in 11. Only 10 of the lower ones were converged saddles that lead to the products, and those were at most 0.5 eV lower.", "As a test of the program alone, VASP made r²SCAN+rVV10 single points on the same structures for 1099 steps of smaller fragments without spin. Its barriers differed from our DFT code's by a mean 0.004 eV (0.6% of their mean size), and by at most 0.03."], "outcome": "The top is a saddle that was converged on DFT's forces, with a negative curvature along its mode. DFT relaxations from its two sides gave the structures before and after it. Those could stop at 0.05 eV/Å, so either may be a shelf and no true minimum.", "top_above_the_reactants_eV": {"rev-vdW-DF2": 0.82, "r²SCAN+rVV10": 0.87, "optB88-vdW": 0.87, "RPBE": 1.1, "range": "0.28 eV, 31% of their mean size (0.05 eV without RPBE)"}, "top_above_the_free_molecule_eV": {"rev-vdW-DF2": 0.4, "r²SCAN+rVV10": 0.38, "optB88-vdW": 0.33, "RPBE": 1.36, "range": "1.03 eV, 167% of their mean size (0.07 eV without RPBE)", "signs": "agree"}, "reaction_energy_eV": {"rev-vdW-DF2": -1.3, "r²SCAN+rVV10": -1.38, "optB88-vdW": -1.26, "RPBE": -0.91, "range": "0.47 eV, 39% of their mean size (0.12 eV without RPBE)", "signs": "agree"}, "rates": {"about": "By transition-state theory, at kT/h over the highest in free energy of the top and the two sides, with no tunnelling, diffusion or count of equivalent paths. Where two fragments meet, a constant is per site, and is to be multiplied by both coverages. The adsorbate's atoms vibrate harmonically on a rigid slab, with imaginary modes and those under 50 cm⁻¹ raised to that, which understates the entropy of what is loosely bound.", "°C": [200, 300, 400], "forward": {"rev-vdW-DF2_zero_point_change_to_the_top_eV": -0.03, "rev-vdW-DF2_prefactor_over_the_top_at_300_°C_per_s": "1.4e+12", "log10_rate_constant_per_s": {"rev-vdW-DF2": [3.7, 5.2, 6.3], "r²SCAN+rVV10": [3.2, 4.7, 5.9], "optB88-vdW": [3.2, 4.8, 5.9], "RPBE": [0.7, 2.8, 4.2], "range": [3.0, 2.4, 2.1], "range_without_RPBE": [0.5, 0.5, 0.4]}}, "backward": {"rev-vdW-DF2_zero_point_change_to_the_top_eV": -0.01, "rev-vdW-DF2_prefactor_over_the_top_at_300_°C_per_s": "3.0e+12", "log10_rate_constant_per_s": {"rev-vdW-DF2": [-10.1, -6.1, -3.3], "r²SCAN+rVV10": [-11.4, -7.2, -4.3], "optB88-vdW": [-10.1, -6.2, -3.4], "RPBE": [-8.9, -5.1, -2.5], "range": [2.5, 2.1, 1.8], "range_without_RPBE": [1.3, 1.1, 1.0]}}, "from_the_gas": {"about": "Of an ideal gas that is trapped at every collision, and then either leaves or takes this step, on 15 sites a nm².", "collisions_per_site_and_s_at_10_Pa": [6500.0, 5900.0, 5500.0], "log10_chance_per_collision": {"rev-vdW-DF2": [-8.5, -7.6, -6.9], "r²SCAN+rVV10": [-8.3, -7.4, -6.8], "optB88-vdW": [-7.8, -7.0, -6.4], "RPBE": [-18.8, -16.1, -14.1], "range": [11.0, 9.1, 7.7], "range_without_RPBE": [0.7, 0.6, 0.5]}}}, "in_rev-vdW-DF2": {"apart": {"SiCl3F*": "no bond to the slab", "Cl*": "Cl to 1 Si", "SiCl2F*": "Si to 2 Rh"}, "along_the_path": {"before": {"eV_against_the_top_on_the_structures_mesh": -0.74, "parting_Si2–Cl4_Å": 2.04, "bonded": "no bond to the slab"}, "top": {"eV_against_the_top_on_the_structures_mesh": 0.0, "parting_Si2–Cl4_Å": 2.21, "bonded": "Cl to 1 Si"}, "after": {"eV_against_the_top_on_the_structures_mesh": -2.62, "parting_Si2–Cl4_Å": 3.98, "bonded": "Si to 2 Rh; Cl to 1 Si (×2)"}}, "at_the_top": {"bonds_to_the_slab_Å": {"Cl4–Si(s)": [2.46]}, "own_bonds_Å": {"F1–Si2": 1.61, "Si2–Cl3": 2.07, "Si2–Cl4": 2.21, "Si2–Cl5": 2.06}, "bader_charge_e": -0.27, "bader_charges_e": {"F1": -0.88, "Si2": 2.73, "Cl3": -0.71, "Cl4": -0.68, "Cl5": -0.72}, "work_function_eV": {"clean": 4.84, "with_it": 4.93}, "largest_move_of_a_slab_atom_Å": 0.1, "wavenumbers_cm-1": "140i 25 36 45 54 98 131 160 188 230 253 335 449 543 813", "structure_Å": "F1 0.00 0.00 2.06; Si2 -0.16 1.53 2.52; Cl3 -0.56 1.18 4.52; Cl4 -1.61 3.21 2.44; Cl5 1.65 2.50 2.41; Si(s) -1.29 3.55 0.03"}}, "notes": ["SiCl3F* is taken as it lands from the gas, with no full bond from its Si to the slab. A form with one may be much lower, and may be the one in which it lands on another face.", "Past the top further bonds part, to give SiClF* + 2 Cl*, so the path doesn't end at the equation's products, and any backward rate follows only from detailed balance.", "In RPBE the reactant lies above the free molecule at this structure, so that method's rates here mean little."], "run_times": ["a search for a fragment's poses with the learned potential PET-MAD (101 atoms): 655 s on 16 vCPUs (AMD EPYC).", "a search for a step's saddles with the learned potential PET-MAD (101 atoms): 2,121 s on 16 vCPUs (AMD EPYC).", "rev-vdW-DF2 search for a saddle and its ends in our DFT code, with the learned potential PET-MAD choosing the steps, 2 runs (101 atoms): 629 to 1,282 s each on 16 vCPUs (AMD EPYC).", "rev-vdW-DF2 relaxation of a slab in our DFT code (96 atoms): 34 s on 16 vCPUs (AMD EPYC).", "rev-vdW-DF2 single point on a slab in our DFT code, with a search for lower electronic states, 3 runs (96 to 101 atoms): 30 to 374 s each on 16 vCPUs (AMD EPYC).", "r²SCAN+rVV10 single point on a slab in our DFT code, with a search for lower electronic states, 2 runs (96 to 101 atoms): 131 to 138 s each on 16 vCPUs (AMD EPYC).", "optB88-vdW single point on a slab in our DFT code, with a search for lower electronic states, 2 runs (96 to 101 atoms): 26 to 33 s each on 16 vCPUs (AMD EPYC).", "RPBE single point on a slab in our DFT code, with a search for lower electronic states, 2 runs (96 to 101 atoms): 19 to 45 s each on 16 vCPUs (AMD EPYC).", "searches for saddles and their ends with a learned potential, and not DFT (101 atoms): 19 s on one shared H100.", "rev-vdW-DF2 force constants of an adsorbate by finite differences in our DFT code (101 atoms): 571 s on 16 vCPUs (AMD EPYC)."]}